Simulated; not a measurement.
{"material": "amorphous Si₆₄Zn₂₃Zr₁₃ oxide", "family": "silicate glasses and oxynitrides", "design": {"base": "Si", "second": "Zr", "second_percent": 13, "third": "Zn", "third_percent": 23, "fourth": null, "fourth_percent": 0, "nitrogen": 0}, "nominal_atomic_percent": {"O": 63.9, "Si": 23.1, "Zn": 8.3, "Zr": 4.69}, "method": "One cell of this glass, which learned potentials quenched from the melt and DFT then relaxed. One cell's values scatter about the glass's. Springs kept the hot anions from pairing. So fast a quench leaves more disorder than a real glass has, and the composition may really crystallise or unmix. VASP then calculated the cells in r²SCAN+rVV10 at one k-point, without spin. A cell counts as relaxed if no force is over 0.15 eV/Å. A learned potential proposes how the ions follow a strain or a field, and directions in which it slides are pinned. That can leave one cell's modulus a fifth too high. The moduli are Voigt's averages, an upper bound. Neighbours are counted within 1.32 times the cation's usual distance to its three nearest anions, and their means are over the cations. The mean bond length averages each kind of bond's median. The formation energy is from the elements' crystals and molecules, whose runs had their own cutoff and k-meshes, with no correction. The electrons' responses are plain r²SCAN's. The spectrum is of independent electrons on a finer mesh, with the empty bands raised by HSE06's shift. Tauc's line is fitted where α is 30,000 to 200,000 per cm, and no gap is given where it ends well below the cells' lowest transitions. The index is at 633 nm, from ε∞ in a finite field, with that spectrum's dispersion.", "check_against_measurements": {"summary": "Against measurements on dense films and bulk glasses of oxides and oxynitrides, this method's mean error, and its root-mean-square error in a change, were: density 1% low and 5% (45 cases); Young's modulus 18% low and 21% (29 cases); index 1% high and 3% (34 cases); dielectric constant κ 3% low and 37% (76 cases); Tauc gap 13% low and 23% (31 cases, and 1 with no value). Over amorphous materials of all sorts, they were 1% high and 2% for 50 bond lengths, and 1% high and 13% for 53 coordination numbers. No formation energy or thermal conductivity was compared.", "properties": {"density": {"bar": "met", "least_change_taken_as_resolved": "12%"}, "Young's modulus": {"bar": "missed, with an error in a change of 21% (23% among films), against a bar of 11% and 64% for predicting no change", "least_change_taken_as_resolved": "26%"}, "refractive index": {"bar": "missed, with an error in a change of 4.1% among films, against a bar of 3.5% and 19% for predicting no change", "least_change_taken_as_resolved": "7%"}, "dielectric constant κ": {"bar": "missed, with an error in a change of 37% (45% among films), against a bar of 15% and 90% for predicting no change", "least_change_taken_as_resolved": "45%"}, "Tauc gap": {"bar": "missed, with an error in a change of 23%, against a bar of 9% and 39% for predicting no change", "least_change_taken_as_resolved": "26%"}, "mean bond length": {"bar": "missed, with an error in a change of 2.7% among films, against a bar of 2% and 22% for predicting no change", "least_change_taken_as_resolved": "4%"}, "mean coordination number": {"bar": "missed, with an error in a change of 13% (15% among films), against a bar of 10% and 69% for predicting no change", "least_change_taken_as_resolved": "17%"}}}, "atoms_in_the_cell": {"O": 64, "Si": 23, "Zn": 8, "Zr": 5}, "density_g_per_cm3": 3.202, "youngs_modulus_gpa": 70.555, "mean_coordination": 4.278, "mean_bond_length_angstrom": 1.783, "formation_energy_ev_per_atom": -2.789, "static_dielectric_constant": 6.425, "refractive_index": 1.646, "tauc_gap_ev": 5.592, "bulk_modulus_gpa": 50.73, "shear_modulus_gpa": 27.817, "electronic_dielectric_constant": 2.662, "hse06_gap_between_levels_at_gamma_ev": 4.954, "failures": [], "structure_from_the_learned_potential": {"cubic_cell_side_angstrom": 11.161, "positions_angstrom": {"O": [[3.755, 2.328, 7.994], [5.825, 5.557, 1.272], [3.361, 2.303, 2.258], [4.309, 9.978, 0.81], [9.107, 9.779, 0.813], [1.974, 0.905, 4.016], [10.184, 6.07, 10.114], [2.896, 0.343, 6.299], [7.478, 7.807, 1.503], [2.17, 0.078, 1.461], [2.503, 8.842, 2.439], [7.466, 6.272, 10.555], [1.331, 10.128, 8.507], [8.808, 0.929, 3.738], [6.004, 2.256, 9.254], [9.433, 2.955, 6.822], [8.548, 9.41, 3.333], [7.478, 6.754, 7.98], [9.891, 5.34, 7.782], [11.099, 0.186, 5.821], [3.843, 2.575, 5.057], [0.997, 4.852, 9.274], [4.424, 0.171, 3.976], [8.988, 0.584, 9.984], [1.586, 3.945, 4.461], [2.013, 9.095, 11.003], [10.834, 5.007, 2.815], [10.143, 8.354, 7.131], [1.421, 9.522, 4.745], [7.881, 5.039, 6.0], [3.738, 5.066, 7.14], [3.588, 0.072, 9.707], [0.024, 10.762, 10.791], [8.531, 0.572, 7.131], [5.197, 7.882, 3.096], [0.576, 1.545, 8.362], [3.099, 6.184, 10.436], [9.924, 7.505, 2.018], [0.701, 7.277, 3.674], [5.916, 3.282, 2.857], [8.026, 5.059, 1.808], [6.595, 11.018, 2.625], [8.305, 8.899, 9.538], [3.124, 7.472, 4.614], [6.179, 10.525, 10.139], [5.239, 5.912, 4.944], [6.761, 9.736, 7.646], [7.171, 10.637, 5.191], [5.549, 5.467, 8.826], [5.806, 0.847, 7.015], [9.59, 1.137, 1.298], [3.723, 5.568, 2.819], [11.014, 11.108, 3.184], [9.834, 3.386, 9.574], [0.618, 2.092, 2.042], [5.798, 8.074, 9.519], [10.395, 2.632, 3.925], [4.237, 3.739, 10.729], [0.09, 8.237, 9.69], [6.015, 3.386, 6.877], [6.758, 3.228, 0.385], [1.008, 6.459, 1.19], [5.099, 1.281, 0.364], [10.451, 4.839, 5.337]], "Si": [[7.29, 6.309, 0.996], [7.093, 11.045, 6.765], [0.761, 10.972, 4.491], [9.317, 4.546, 6.431], [6.514, 6.635, 9.288], [8.799, 8.658, 1.923], [6.659, 4.125, 1.722], [4.783, 11.015, 10.759], [2.724, 9.769, 1.148], [2.036, 1.437, 2.318], [3.467, 1.022, 4.949], [9.665, 11.149, 0.151], [0.836, 9.64, 9.976], [4.39, 6.721, 3.834], [6.793, 9.348, 9.221], [7.794, 10.811, 3.693], [11.15, 6.534, 2.429], [5.366, 2.229, 7.749], [10.332, 1.413, 2.724], [10.535, 4.765, 9.211], [5.468, 2.705, 10.709], [1.95, 8.249, 3.862], [0.028, 4.097, 4.112]], "Zn": [[5.32, 1.398, 2.492], [5.212, 9.699, 3.19], [3.888, 5.406, 0.825], [2.722, 4.215, 5.917], [3.644, 4.819, 9.055], [9.454, 1.485, 5.517], [3.922, 3.753, 3.467], [0.048, 9.817, 7.014]], "Zr": [[5.967, 5.315, 6.71], [1.172, 6.583, 10.442], [9.373, 7.482, 8.622], [2.433, 0.823, 8.193], [9.779, 1.712, 8.535]]}}, "structure_relaxed_by_dft": {"cubic_cell_side_angstrom": 11.117, "positions_angstrom": {"O": [[3.726, 2.349, 7.947], [5.808, 5.538, 1.263], [3.362, 2.316, 2.249], [4.295, 9.92, 0.826], [9.093, 9.747, 0.817], [1.974, 0.906, 3.993], [10.161, 6.042, 10.12], [2.883, 0.322, 6.275], [7.452, 7.794, 1.487], [2.165, 0.095, 1.437], [2.467, 8.817, 2.448], [7.463, 6.24, 10.505], [1.324, 10.09, 8.463], [8.766, 0.927, 3.719], [5.973, 2.238, 9.212], [9.385, 2.954, 6.809], [8.535, 9.361, 3.338], [7.427, 6.732, 7.93], [9.833, 5.323, 7.786], [11.054, 0.222, 5.804], [3.851, 2.554, 5.049], [1.013, 4.841, 9.231], [4.409, 0.155, 3.94], [8.905, 0.569, 9.939], [1.604, 3.9, 4.44], [1.984, 9.057, 10.964], [10.792, 4.977, 2.805], [10.098, 8.313, 7.099], [1.4, 9.487, 4.759], [7.865, 5.041, 5.949], [3.737, 5.067, 7.1], [3.559, 0.081, 9.692], [0.021, 10.759, 10.741], [8.473, 0.565, 7.097], [5.176, 7.841, 3.054], [0.569, 1.558, 8.329], [3.105, 6.187, 10.377], [9.903, 7.469, 1.992], [0.694, 7.235, 3.687], [5.917, 3.271, 2.862], [8.015, 5.05, 1.81], [6.583, 10.962, 2.581], [8.265, 8.859, 9.505], [3.129, 7.45, 4.612], [6.15, 10.479, 10.104], [5.218, 5.84, 4.88], [6.704, 9.684, 7.612], [7.117, 10.581, 5.158], [5.545, 5.386, 8.81], [5.748, 0.837, 6.972], [9.529, 1.165, 1.288], [3.675, 5.551, 2.789], [10.969, 11.058, 3.162], [9.794, 3.365, 9.573], [0.609, 2.098, 2.03], [5.758, 8.019, 9.489], [10.349, 2.626, 3.922], [4.203, 3.715, 10.7], [0.055, 8.225, 9.658], [6.016, 3.371, 6.832], [6.744, 3.221, 0.375], [1.049, 6.433, 1.197], [5.089, 1.273, 0.381], [10.457, 4.823, 5.348]], "Si": [[7.273, 6.292, 0.991], [7.039, 10.991, 6.729], [0.755, 10.943, 4.478], [9.289, 4.544, 6.413], [6.483, 6.583, 9.253], [8.781, 8.624, 1.919], [6.651, 4.112, 1.719], [4.762, 10.969, 10.734], [2.702, 9.732, 1.152], [2.034, 1.453, 2.301], [3.465, 1.002, 4.93], [9.61, 0.009, 0.149], [0.817, 9.621, 9.934], [4.368, 6.687, 3.8], [6.75, 9.296, 9.187], [7.762, 10.758, 3.673], [0.007, 6.5, 2.42], [5.339, 2.23, 7.705], [10.283, 1.415, 2.713], [10.504, 4.74, 9.207], [5.445, 2.691, 10.67], [1.937, 8.217, 3.876], [0.045, 4.077, 4.104]], "Zn": [[5.316, 1.397, 2.488], [5.192, 9.657, 3.124], [3.862, 5.377, 0.816], [2.74, 4.146, 5.905], [3.614, 4.8, 9.01], [9.406, 1.493, 5.498], [3.929, 3.755, 3.468], [0.06, 9.765, 6.955]], "Zr": [[5.955, 5.305, 6.673], [1.184, 6.585, 10.398], [9.337, 7.44, 8.595], [2.417, 0.831, 8.164], [9.722, 1.706, 8.511]]}}, "run_times": ["melt and quench on the learned potential PET-MAD-S 1.6 (with VASP's single points, to correct its pressure), 6 runs (99 to 100 atoms): 3,002 to 3,280 s each on 4 vCPUs (Intel Xeon).", "r²SCAN+rVV10 relaxation in VASP, 6 runs (99 to 100 atoms): 469 to 2,250 s each on 16 vCPUs (AMD EPYC, Intel Xeon).", "r²SCAN response to a field in VASP, 4 runs (99 to 100 atoms): 1,294 to 2,435 s each on 16 vCPUs (AMD EPYC).", "r²SCAN response to a field in VASP (again, by damped steps, as the Born charges had missed their sum rule) (100 atoms): 3,309 s on 16 vCPUs (AMD EPYC).", "r²SCAN+rVV10 force constants in VASP, 4 runs (99 to 100 atoms): 904 to 1,300 s each on 16 vCPUs (Intel Xeon).", "r²SCAN+rVV10 elastic constants in VASP, 6 runs (99 to 100 atoms): 1,569 to 3,018 s each on 16 vCPUs (AMD EPYC, Intel Xeon).", "HSE06 levels in VASP, 4 runs (99 to 100 atoms): 200 to 305 s each on 16 vCPUs (AMD EPYC, Intel Xeon).", "r²SCAN optical spectrum in VASP, 4 runs (99 to 100 atoms): 519 to 881 s each on 16 vCPUs (AMD EPYC)."]}